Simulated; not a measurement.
{"material": "Nb on Ga₂AsSb(001)", "family": "semiconductors under one contact", "design": {"semiconductor": "Ga2AsSb", "face": "(001)", "contact": "Nb"}, "name": "Nb on Ga₂AsSb(001)", "semiconductor": "Ga2AsSb", "semiconductor_face": "(001)", "contact": "Nb", "contact_structure": "bcc", "contact_space_group": "Im-3m", "spin": "none, so any magnetic order is left out", "terminating_element": null, "segregated_element": null, "method": "Periodic cells of alternating semiconductor and contact, each with two interfaces and its own orientation of the contact, which takes the strain. The learned potential PET-MAD chose each cell's endings and arrangement. Our DFT code then relaxed all but the semiconductor's middle in r²SCAN (PAW, 480 eV). A barrier joins r²SCAN's Fermi level to the bulk's HSE06 band edges through the electrostatic potential in that middle, with spin–orbit coupling in the valence edge. It and the interface energy are means of the cell's two interfaces. The interface energy is against the bulk semiconductor and the strained contact, whose strain energy is the learned potential's, at the chemical potentials given, which are in the middle of any range that is left free, and against the pure element for any added atoms. That with no reservoir has each cell at the potentials that favour it least, of those that the two crystals allow with the difference between the two mixed elements held as given. A relaxation has settled once its forces are under 0.12 eV/Å and the next step promises under 0.03 eV, or once they are under 0.35 eV/Å and two steps have gained under 0.03 eV.", "check_against_measurements": {"summary": "The calculated electron barriers were compared with 84 published values, for cleanly laid metals and a few silicides on 16 semiconductors, and their difference between two semiconductors under one contact was 0.42 eV off (root mean square), or 0.38 eV without two partly finished cases. Diamond, SiC, GaN and ZnO were then set aside, as their barriers had been 0.6 to 1.2 eV off in separate checks of changing the contact, and on the other eleven it was 0.30 eV off, against 0.58 eV for predicting none, with barriers that were 0.16 eV too low on average, and nearly 0.4 eV on ZnS, ZnTe and CdTe. The difference between two contacts on one III–V crystal was worse than predicting none, and so was that between two nitrides or other such compounds on Si or Ge. On Ge, counting a later comparison, six of the seven contacts that were calculated under 0.35 eV measure 0.49 to 0.60. The ordered alloys, InAs, GaSb, AlSb, AlP, BP, BAs, BeTe, CdSe, the polar faces of CdS, compound contacts on any of these but Si and Ge, hole barriers, interface energies and the effect of changing the face are unchecked.", "properties": {"electron barrier": {"bar": "missed, with an error in a change of 0.42 eV, against a bar of 0.40 and 1.50 for predicting no change, once two partly finished cases are counted", "least_change_taken_as_resolved": "0.45 eV"}}, "failed": {"a barrier's change between two contacts on one III–V crystal": "an error in a change of 0.22 eV, against a bar of 0.40 and 0.17 for predicting no change", "a barrier's change between two nitrides or other such compounds on Si or Ge": "an error in a change of 0.36 eV, against a bar of 0.40 and 0.26 for predicting no change"}}, "notes": ["arsenic's chemical potential is against its layers as r²SCAN relaxed them, which lie much further apart than in grey arsenic", "every interface is clean and at 0 K; the search lets the outer 3 to 4 Å of each crystal mix, which for a reactive metal can take up most or all of the contact, as that may be only 11 Å thick", "the search is short and can miss the lowest arrangement, and the barriers have no image lowering or band bending", "the k-mesh is shifted to leave out the zone's centre, so states at a band's very edge aren't sampled; a negative barrier means that the Fermi level lies in the band, and its size is rough", "VASP supplied the band edges' small steps from the k-mesh to the true extrema, and the spin–orbit shift", "the two mixed elements' chemical potentials differ as the energies of formation of GaAs and GaSb do, or as nearly as the contact allows", "Ga₂AsSb is an ordered crystal, which stands for the alloy with equal parts", "a parent compound's calculated gap is 0.2 to 0.4 eV too narrow, so this crystal's is probably narrower than the real alloy's"], "caution": "Some of these results are doubtful; see the notes after them.", "electron_barrier_eV": 0.15, "hole_barrier_eV": 0.26, "hse06_band_gap_eV": 0.41, "interface_energy_J_per_m2": 0.31, "interface_energy_with_no_reservoir_J_per_m2": 0.37, "values_are": "means over the cells", "cells_without_a_result": 0, "barrier_standard_error_eV": 0.08, "barrier_standard_error_is": "from the difference between a cell's two interfaces", "chemical_potentials_against_the_elements_eV": {"Ga": -0.2, "As": -0.63, "Sb": -0.2, "Nb": 0.0}, "cells": [{"contact_face": "(100)", "contact_strains_percent": [-0.0, -0.0], "area_angstrom2": 87.2, "formula": "As25Ga39Nb67Sb20", "electron_barrier_eV": 0.3, "hole_barrier_eV": 0.11, "interface_energy_J_per_m2": 0.18, "rough_electron_barriers_at_the_semiconductors_upper_and_lower_faces_from_the_field_in_its_middle_eV": [0.43, 0.18], "depth_of_the_deepest_atom_whose_bonding_differs_from_the_bulks_angstrom": 6.0, "k_mesh": [4, 4, 1], "largest_force_eV_per_angstrom": 0.505, "relaxation_settled": false, "thickest_mixed_layer_angstrom": 2.4, "contact_atoms": 67, "contact_atoms_over_3.6_angstrom_from_the_semiconductors": 32, "structure_from_the_learned_potential": {"lattice_angstrom": [[4.176, 8.351, 0.0], [-8.351, 4.176, 0.0], [-1.555, 1.153, 37.528]], "species": ["Nb", "Nb", "Nb", "Nb", "Nb", "Nb", "Nb", "Nb", "Nb", "Nb", "Nb", "Nb", "Nb", "Nb", "Nb", "Nb", "As", "As", "As", "As", "As", "Ga", "Ga", "Ga", "Ga", "Nb", "Ga", "Nb", "Sb", "Sb", "Sb", "Sb", "Sb", "Ga", "Ga", "Ga", "Ga", "Ga", "As", "As", "As", "As", "As", "Ga", "Ga", "Ga", "Ga", "Ga", "Sb", "Sb", "Sb", "Sb", "Sb", "Ga", "Ga", "Ga", "Ga", "Ga", "As", "As", "As", "As", "As", "Ga", "Ga", "Ga", "Ga", "Ga", "Sb", "Sb", "Sb", "Sb", "Sb", "Ga", "Ga", "Ga", "Ga", "Ga", "As", "As", "As", "As", "As", "Ga", "Ga", "Ga", "Ga", "Ga", "Ga", "Sb", "Sb", "Ga", "Sb", "Nb", "Sb", "Sb", "Ga", "As", "As", "As", "As", "Ga", "As", "Nb", "Nb", "Nb", "Nb", "Nb", "Nb", "Nb", "Nb", "Nb", "Nb", "Nb", "Nb", "Nb", "Nb", "Nb", "Nb", "Nb", "Nb", "Nb", "Nb", "Nb", "Nb", "Nb", "Nb", "Nb", "Nb", "Nb", "Nb", "Nb", "Nb", "Nb", "Nb", "Nb", "Nb", "Nb", "Nb", "Nb", "Nb", "Nb", "Nb", "Nb", "Nb", "Nb", "Nb", "Nb", "Nb", "Nb", "Nb"], "cartesian_positions_angstrom": [[-1.086, 5.767, -16.291], [2.044, 6.756, -16.284], [-0.022, 2.594, -16.273], [-4.223, 4.697, -16.235], [0.963, 9.906, -16.238], [-2.138, 8.859, -16.208], [-5.243, 7.818, -16.212], [-3.16, 11.988, -16.173], [3.063, 8.811, -14.709], [-2.103, 3.679, -14.708], [1.019, 4.66, -14.646], [-4.201, 9.873, -14.576], [-1.158, 10.956, -14.537], [-6.306, 5.78, -14.504], [-0.012, 7.878, -14.508], [-3.173, 6.774, -14.468], [-0.997, 5.737, -13.488], [2.065, 6.736, -13.441], [-4.185, 4.612, -13.399], [-5.302, 7.852, -13.34], [-2.098, 8.818, -13.32], [-3.046, 1.657, -13.251], [-7.495, 3.861, -13.121], [-0.345, 2.407, -13.048], [-6.305, 5.964, -11.661], [-2.143, 4.355, -11.732], [-2.144, 10.62, -11.562], [2.014, 8.246, -11.42], [-0.025, 6.297, -10.475], [-3.939, 2.114, -10.413], [-3.987, 6.148, -10.331], [-4.444, 10.486, -10.294], [-0.282, 2.15, -10.254], [-0.009, 8.307, -8.715], [-4.191, 8.306, -8.735], [0.032, 4.33, -8.665], [-4.102, 4.169, -8.607], [-4.216, 12.482, -8.601], [-6.251, 4.172, -7.306], [2.107, 4.134, -7.304], [2.046, 8.35, -7.259], [-2.039, 4.197, -7.244], [-2.097, 8.397, -7.341], [-2.095, 10.45, -5.915], [-6.262, 6.244, -5.908], [2.09, 6.237, -5.91], [-2.085, 2.098, -5.889], [-2.087, 6.308, -5.913], [-4.176, 2.088, -4.326], [-4.176, 6.264, -4.326], [-4.176, 10.439, -4.326], [0.0, 2.088, -4.326], [0.0, 6.264, -4.326], [-4.176, 4.176, -2.748], [-4.176, 8.351, -2.748], [0.0, 0.0, -2.748], [0.0, 4.176, -2.748], [0.0, 8.351, -2.748], [-6.264, 4.176, -1.374], [2.088, 4.176, -1.374], [2.088, 8.351, -1.374], [-2.088, 4.176, -1.374], [-2.088, 8.351, -1.374], [-2.088, 10.439, 0.0], [-6.264, 6.264, 0.0], [2.088, 6.264, 0.0], [-2.088, 2.088, 0.0], [-2.088, 6.264, 0.0], [-4.176, 2.088, 1.579], [-4.176, 6.264, 1.579], [-4.176, 10.439, 1.579], [0.0, 2.088, 1.579], [0.0, 6.264, 1.579], [-4.176, 4.176, 3.158], [-4.176, 8.351, 3.158], [0.0, 0.0, 3.158], [0.0, 4.176, 3.158], [0.0, 8.351, 3.158], [-6.264, 4.176, 4.531], [2.088, 4.176, 4.531], [2.088, 8.351, 4.531], [-2.088, 4.176, 4.531], [-2.088, 8.351, 4.531], [-2.118, 10.451, 5.838], [-6.126, 6.193, 6.032], [2.256, 6.232, 5.844], [-2.099, 2.146, 5.881], [-2.159, 6.28, 5.992], [-4.118, 6.08, 7.547], [0.101, 5.907, 7.36], [0.029, 1.901, 7.517], [-0.54, 8.358, 8.117], [-4.222, 2.514, 7.404], [2.068, 8.414, 7.956], [-4.135, 10.639, 7.629], [-4.959, 7.943, 9.553], [2.473, 6.832, 9.998], [-1.742, 8.91, 10.11], [-2.576, 1.639, 10.029], [-3.775, 4.846, 9.986], [-0.584, 5.784, 10.25], [0.426, 2.758, 9.999], [-6.91, 3.745, 10.168], [-4.77, 2.692, 11.132], [-3.743, 9.96, 11.266], [0.414, 7.942, 11.232], [-2.738, 6.845, 11.285], [-1.724, 3.765, 11.291], [-0.599, 0.572, 11.32], [-5.832, 5.778, 11.341], [1.47, 4.77, 11.426], [-1.655, 8.949, 12.945], [2.52, 6.87, 12.922], [-4.779, 7.889, 12.964], [-3.759, 4.759, 12.953], [0.41, 2.672, 12.944], [-2.72, 1.643, 12.95], [-6.853, 3.695, 12.979], [-0.639, 5.836, 13.05], [0.436, 7.921, 14.594], [1.482, 4.767, 14.625], [-3.74, 9.988, 14.602], [-2.713, 6.864, 14.612], [-1.669, 3.714, 14.607], [-0.615, 0.593, 14.59], [-5.835, 5.808, 14.617], [-4.788, 2.676, 14.588], [-1.644, 8.962, 16.299], [-0.598, 5.825, 16.309], [2.542, 6.867, 16.299], [-4.771, 7.911, 16.299], [-3.738, 4.771, 16.297], [-2.688, 1.644, 16.287], [0.447, 2.682, 16.311], [-6.862, 3.729, 16.306], [-3.711, 10.01, 17.966], [-2.672, 6.882, 17.943], [0.472, 7.921, 17.944], [1.519, 4.784, 17.953], [-5.802, 5.83, 17.957], [-4.762, 2.699, 17.951], [-1.62, 3.74, 17.942], [-0.572, 0.606, 17.952], [2.586, 6.874, 19.648], [-4.743, 7.932, 19.668], [-1.612, 8.992, 19.658], [-0.551, 5.835, 19.629], [0.486, 2.703, 19.668], [-6.844, 3.754, 19.677], [-3.707, 4.79, 19.626], [-2.638, 1.655, 19.625]]}, "structure_relaxed_in_r2scan": {"lattice_angstrom": [[4.176, 8.351, 0.0], [-8.351, 4.176, 0.0], [-1.134, 0.721, 37.805]], "species": ["Nb", "Nb", "Nb", "Nb", "Nb", "Nb", "Nb", "Nb", "Nb", "Nb", "Nb", "Nb", "Nb", "Nb", "Nb", "Nb", "As", "As", "As", "As", "As", "Ga", "Ga", "Ga", "Ga", "Nb", "Ga", "Nb", "Sb", "Sb", "Sb", "Sb", "Sb", "Ga", "Ga", "Ga", "Ga", "Ga", "As", "As", "As", "As", "As", "Ga", "Ga", "Ga", "Ga", "Ga", "Sb", "Sb", "Sb", "Sb", "Sb", "Ga", "Ga", "Ga", "Ga", "Ga", "As", "As", "As", "As", "As", "Ga", "Ga", "Ga", "Ga", "Ga", "Sb", "Sb", "Sb", "Sb", "Sb", "Ga", "Ga", "Ga", "Ga", "Ga", "As", "As", "As", "As", "As", "Ga", "Ga", "Ga", "Ga", "Ga", "Ga", "Sb", "Sb", "Ga", "Sb", "Nb", "Sb", "Sb", "Ga", "As", "As", "As", "As", "Ga", "As", "Nb", "Nb", "Nb", "Nb", "Nb", "Nb", "Nb", "Nb", "Nb", "Nb", "Nb", "Nb", "Nb", "Nb", "Nb", "Nb", "Nb", "Nb", "Nb", "Nb", "Nb", "Nb", "Nb", "Nb", "Nb", "Nb", "Nb", "Nb", "Nb", "Nb", "Nb", "Nb", "Nb", "Nb", "Nb", "Nb", "Nb", "Nb", "Nb", "Nb", "Nb", "Nb", "Nb", "Nb", "Nb", "Nb", "Nb", "Nb"], "cartesian_positions_angstrom": [[-1.088, 5.484, -16.264], [2.037, 6.485, -16.286], [-0.027, 2.314, -16.31], [-4.243, 4.42, -16.341], [0.931, 9.583, -16.334], [-2.162, 8.578, -16.234], [-5.25, 7.56, -16.255], [-3.189, 11.717, -16.225], [2.994, 8.543, -14.72], [-2.172, 3.351, -14.809], [1.01, 4.398, -14.626], [-4.219, 9.633, -14.57], [-1.236, 10.697, -14.684], [-6.295, 5.529, -14.65], [-0.102, 7.49, -14.558], [-3.151, 6.477, -14.497], [-1.055, 5.313, -13.347], [2.047, 6.48, -13.433], [-4.263, 4.333, -13.5], [-5.272, 7.559, -13.382], [-2.105, 8.599, -13.311], [-3.307, 1.28, -13.456], [-7.475, 3.746, -13.037], [-0.216, 2.201, -13.342], [-6.204, 5.742, -11.646], [-2.332, 3.33, -12.037], [-2.24, 10.39, -11.512], [2.17, 8.261, -11.638], [0.379, 6.43, -10.336], [-4.065, 1.955, -10.242], [-3.847, 6.061, -10.407], [-4.539, 10.379, -10.221], [-0.216, 2.081, -10.346], [-0.001, 8.235, -8.527], [-4.247, 8.159, -8.744], [0.052, 4.264, -8.753], [-4.133, 4.159, -8.644], [-4.229, 12.445, -8.612], [-6.262, 4.158, -7.308], [2.084, 4.094, -7.292], [2.083, 8.357, -7.185], [-2.037, 4.182, -7.299], [-2.15, 8.351, -7.306], [-2.101, 10.425, -5.919], [-6.272, 6.222, -5.899], [2.095, 6.209, -5.901], [-2.071, 2.122, -5.885], [-2.09, 6.265, -5.917], [-4.176, 2.088, -4.326], [-4.176, 6.264, -4.326], [-4.176, 10.439, -4.326], [0.0, 2.088, -4.326], [0.0, 6.264, -4.326], [-4.176, 4.176, -2.748], [-4.176, 8.351, -2.748], [0.0, 0.0, -2.748], [0.0, 4.176, -2.748], [0.0, 8.351, -2.748], [-6.264, 4.176, -1.374], [2.088, 4.176, -1.374], [2.088, 8.351, -1.374], [-2.088, 4.176, -1.374], [-2.088, 8.351, -1.374], [-2.088, 10.439, 0.0], [-6.264, 6.264, 0.0], [2.088, 6.264, 0.0], [-2.088, 2.088, 0.0], [-2.088, 6.264, 0.0], [-4.176, 2.088, 1.579], [-4.176, 6.264, 1.579], [-4.176, 10.439, 1.579], [0.0, 2.088, 1.579], [0.0, 6.264, 1.579], [-4.176, 4.176, 3.158], [-4.176, 8.351, 3.158], [0.0, 0.0, 3.158], [0.0, 4.176, 3.158], [0.0, 8.351, 3.158], [-6.264, 4.176, 4.531], [2.088, 4.176, 4.531], [2.088, 8.351, 4.531], [-2.088, 4.176, 4.531], [-2.088, 8.351, 4.531], [-2.022, 10.439, 5.882], [-6.235, 6.255, 5.997], [2.039, 6.226, 5.818], [-2.14, 2.102, 5.982], [-2.136, 6.312, 5.994], [-4.209, 7.052, 7.224], [0.016, 5.714, 7.458], [0.068, 1.7, 7.65], [-0.106, 8.182, 8.357], [-4.211, 2.345, 7.602], [2.524, 7.885, 8.11], [-4.172, 9.873, 7.38], [-4.522, 7.236, 9.975], [3.029, 6.221, 10.098], [-1.304, 8.252, 10.428], [-2.17, 1.009, 10.318], [-3.312, 4.158, 10.431], [-0.131, 5.124, 10.467], [0.88, 2.14, 10.202], [-6.49, 3.078, 10.412], [-4.347, 2.025, 11.505], [-3.294, 9.322, 11.597], [0.884, 7.264, 11.505], [-2.245, 6.172, 11.628], [-1.262, 3.101, 11.625], [-0.15, -0.041, 11.598], [-5.403, 5.094, 11.635], [1.913, 4.189, 11.679], [-1.201, 8.268, 13.244], [2.974, 6.21, 13.172], [-4.351, 7.215, 13.228], [-3.297, 4.079, 13.267], [0.862, 2.018, 13.218], [-2.258, 0.959, 13.224], [-6.429, 3.05, 13.269], [-0.16, 5.156, 13.318], [0.896, 7.233, 14.866], [1.936, 4.088, 14.881], [-3.295, 9.313, 14.869], [-2.244, 6.192, 14.906], [-1.215, 3.033, 14.911], [-0.171, -0.082, 14.857], [-5.391, 5.132, 14.887], [-4.34, 1.998, 14.878], [-1.196, 8.273, 16.546], [-0.151, 5.136, 16.577], [2.982, 6.178, 16.544], [-4.34, 7.227, 16.562], [-3.291, 4.101, 16.594], [-2.231, 0.954, 16.567], [0.878, 1.994, 16.59], [-6.424, 3.051, 16.572], [-3.29, 9.314, 18.198], [-2.241, 6.207, 18.196], [0.896, 7.218, 18.186], [1.936, 4.104, 18.202], [-5.367, 5.142, 18.217], [-4.334, 1.982, 18.189], [-1.192, 3.039, 18.215], [-0.15, -0.108, 18.197], [2.982, 6.169, 19.908], [-4.323, 7.233, 19.891], [-1.207, 8.267, 19.894], [-0.143, 5.149, 19.891], [0.917, 2.023, 19.89], [-6.425, 3.032, 19.872], [-3.283, 4.083, 19.853], [-2.23, 0.938, 19.869]]}}, {"contact_face": "(211)", "contact_strains_percent": [3.2, -5.2], "area_angstrom2": 52.3, "formula": "As13Ga26Nb35Sb12", "electron_barrier_eV": 0.27, "hole_barrier_eV": 0.14, "interface_energy_J_per_m2": 0.26, "rough_electron_barriers_at_the_semiconductors_upper_and_lower_faces_from_the_field_in_its_middle_eV": [0.44, 0.1], "k_mesh": [6, 4, 1], "largest_force_eV_per_angstrom": 0.103, "relaxation_settled": true, "thickest_mixed_layer_angstrom": 2.2, "contact_atoms": 35, "contact_atoms_over_3.6_angstrom_from_the_semiconductors": 14, "structure_from_the_learned_potential": {"lattice_angstrom": [[4.176, 4.176, 0.0], [-8.351, 4.176, 0.0], [-0.532, -1.893, 36.177]], "species": ["Nb", "Nb", "Nb", "Nb", "Nb", "Nb", "Nb", "Nb", "Ga", "As", "Nb", "Nb", "As", "Ga", "Ga", "Ga", "Sb", "Sb", "Sb", "Ga", "Ga", "Ga", "As", "As", "As", "Ga", "Ga", "Ga", "Sb", "Sb", "Sb", "Ga", "Ga", "Ga", "As", "As", "As", "Ga", "Ga", "Ga", "Sb", "Sb", "Sb", "Ga", "Ga", "Ga", "As", "As", "As", "Ga", "Ga", "Ga", "Sb", "Sb", "Sb", "Ga", "Ga", "Ga", "Nb", "Nb", "Ga", "As", "Nb", "Nb", "Nb", "As", "Nb", "Nb", "Nb", "Nb", "Nb", "Nb", "Nb", "Nb", "Nb", "Nb", "Nb", "Nb", "Nb", "Nb", "Nb", "Nb", "Nb", "Nb", "Nb", "Nb"], "cartesian_positions_angstrom": [[-6.567, 5.217, -16.341], [-1.343, 4.106, -16.347], [-3.459, 2.026, -16.238], [-4.478, 7.247, -16.199], [-4.354, 4.27, -14.898], [-2.221, 6.255, -14.902], [0.817, 3.223, -14.792], [-1.285, 1.121, -14.764], [-7.209, 4.415, -13.907], [-1.989, 3.54, -13.857], [-5.045, 6.515, -13.353], [0.08, 5.865, -13.229], [1.921, 4.257, -12.48], [0.393, 2.096, -12.37], [-5.15, 4.022, -12.334], [-2.475, 6.036, -12.227], [-4.345, 6.217, -10.406], [-3.581, 2.099, -10.359], [-0.626, 2.122, -10.001], [-4.127, 4.157, -8.751], [-4.207, 8.286, -8.68], [0.019, 4.274, -8.64], [-6.244, 4.161, -7.363], [2.087, 4.126, -7.248], [-2.087, 4.256, -7.28], [-2.092, 6.307, -5.899], [-6.267, 6.218, -5.902], [-2.083, 2.11, -5.916], [-4.176, 2.088, -4.326], [-4.176, 6.264, -4.326], [0.0, 2.088, -4.326], [-4.176, 4.176, -2.748], [0.0, 0.0, -2.748], [0.0, 4.176, -2.748], [-6.264, 4.176, -1.374], [2.088, 4.176, -1.374], [-2.088, 4.176, -1.374], [-2.088, 6.264, 0.0], [-6.264, 6.264, 0.0], [-2.088, 2.088, 0.0], [-4.176, 2.088, 1.579], [-4.176, 6.264, 1.579], [0.0, 2.088, 1.579], [-4.176, 4.176, 3.158], [0.0, 0.0, 3.158], [0.0, 4.176, 3.158], [-6.264, 4.176, 4.531], [2.088, 4.176, 4.531], [-2.088, 4.176, 4.531], [-2.166, 6.259, 5.846], [-6.212, 6.288, 5.964], [-2.048, 2.07, 5.915], [0.038, 1.896, 7.546], [-4.271, 2.122, 7.426], [-4.065, 6.424, 7.726], [-5.274, 4.218, 8.805], [-0.44, 4.076, 8.938], [2.122, 4.605, 9.689], [-7.861, 4.236, 9.782], [-2.429, 5.504, 10.201], [-3.787, 3.099, 10.573], [1.159, 2.376, 10.715], [-4.984, 5.346, 11.47], [-1.519, 2.362, 11.551], [0.235, 4.637, 11.612], [-3.058, 7.282, 12.035], [2.62, 3.562, 12.82], [-2.677, 4.602, 12.95], [0.559, 1.405, 13.042], [-4.803, 2.573, 13.031], [-2.434, 1.604, 14.29], [-0.39, 3.741, 14.329], [-5.616, 4.748, 14.427], [-3.599, 6.792, 14.524], [-1.287, 5.942, 15.777], [-0.261, 0.73, 15.766], [-3.372, 3.847, 15.736], [1.836, 2.829, 15.739], [-6.384, 4.017, 17.167], [-1.114, 2.973, 17.085], [-4.309, 6.075, 17.218], [0.963, 5.057, 17.115], [1.089, 2.087, 18.608], [-2.007, 5.196, 18.526], [3.162, 4.162, 18.57], [-4.123, 3.124, 18.52]]}, "structure_relaxed_in_r2scan": {"lattice_angstrom": [[4.176, 4.176, 0.0], [-8.351, 4.176, 0.0], [-0.576, -2.015, 36.069]], "species": ["Nb", "Nb", "Nb", "Nb", "Nb", "Nb", "Nb", "Nb", "Ga", "As", "Nb", "Nb", "As", "Ga", "Ga", "Ga", "Sb", "Sb", "Sb", "Ga", "Ga", "Ga", "As", "As", "As", "Ga", "Ga", "Ga", "Sb", "Sb", "Sb", "Ga", "Ga", "Ga", "As", "As", "As", "Ga", "Ga", "Ga", "Sb", "Sb", "Sb", "Ga", "Ga", "Ga", "As", "As", "As", "Ga", "Ga", "Ga", "Sb", "Sb", "Sb", "Ga", "Ga", "Ga", "Nb", "Nb", "Ga", "As", "Nb", "Nb", "Nb", "As", "Nb", "Nb", "Nb", "Nb", "Nb", "Nb", "Nb", "Nb", "Nb", "Nb", "Nb", "Nb", "Nb", "Nb", "Nb", "Nb", "Nb", "Nb", "Nb", "Nb"], "cartesian_positions_angstrom": [[-6.495, 5.232, -16.29], [-1.294, 4.136, -16.269], [-3.423, 2.053, -16.174], [-4.427, 7.275, -16.166], [-4.341, 4.281, -14.863], [-2.208, 6.305, -14.835], [0.85, 3.216, -14.781], [-1.266, 1.095, -14.744], [-7.202, 4.466, -13.837], [-1.974, 3.521, -13.782], [-5.006, 6.459, -13.359], [0.051, 5.755, -13.247], [1.985, 4.237, -12.44], [0.321, 2.199, -12.373], [-5.2, 3.936, -12.325], [-2.478, 5.96, -12.184], [-4.352, 6.214, -10.396], [-3.624, 2.082, -10.341], [-0.675, 2.114, -10.003], [-4.123, 4.156, -8.738], [-4.211, 8.274, -8.687], [0.019, 4.254, -8.632], [-6.25, 4.161, -7.362], [2.089, 4.117, -7.24], [-2.087, 4.253, -7.267], [-2.094, 6.309, -5.896], [-6.267, 6.209, -5.901], [-2.084, 2.103, -5.922], [-4.176, 2.088, -4.326], [-4.176, 6.264, -4.326], [0.0, 2.088, -4.326], [-4.176, 4.176, -2.748], [0.0, 0.0, -2.748], [0.0, 4.176, -2.748], [-6.264, 4.176, -1.374], [2.088, 4.176, -1.374], [-2.088, 4.176, -1.374], [-2.088, 6.264, 0.0], [-6.264, 6.264, 0.0], [-2.088, 2.088, 0.0], [-4.176, 2.088, 1.579], [-4.176, 6.264, 1.579], [0.0, 2.088, 1.579], [-4.176, 4.176, 3.158], [0.0, 0.0, 3.158], [0.0, 4.176, 3.158], [-6.264, 4.176, 4.531], [2.088, 4.176, 4.531], [-2.088, 4.176, 4.531], [-2.152, 6.254, 5.864], [-6.2, 6.286, 5.971], [-2.035, 2.082, 5.912], [0.045, 1.927, 7.533], [-4.241, 2.159, 7.433], [-4.033, 6.419, 7.738], [-5.257, 4.251, 8.781], [-0.497, 4.109, 8.902], [2.108, 4.624, 9.646], [-7.874, 4.29, 9.784], [-2.444, 5.519, 10.232], [-3.797, 3.109, 10.529], [1.099, 2.411, 10.711], [-5.066, 5.338, 11.448], [-1.529, 2.38, 11.533], [0.207, 4.647, 11.583], [-3.082, 7.303, 12.022], [2.587, 3.584, 12.815], [-2.698, 4.614, 12.946], [0.513, 1.419, 13.027], [-4.808, 2.569, 13.005], [-2.488, 1.587, 14.281], [-0.444, 3.726, 14.311], [-5.661, 4.748, 14.397], [-3.652, 6.785, 14.488], [-1.321, 5.904, 15.735], [-0.308, 0.714, 15.735], [-3.422, 3.839, 15.714], [1.774, 2.831, 15.733], [-6.381, 3.985, 17.12], [-1.148, 2.908, 17.041], [-4.32, 6.021, 17.183], [0.932, 4.976, 17.071], [1.071, 2.004, 18.539], [-1.997, 5.106, 18.488], [3.175, 4.078, 18.513], [-4.106, 3.04, 18.482]]}}, {"contact_face": "(110)", "contact_strains_percent": [3.2, -2.7], "area_angstrom2": 69.7, "formula": "As20Ga34Nb57Sb16", "electron_barrier_eV": 0.05, "hole_barrier_eV": 0.37, "interface_energy_J_per_m2": 0.44, "rough_electron_barriers_at_the_semiconductors_upper_and_lower_faces_from_the_field_in_its_middle_eV": [0.26, -0.17], "k_mesh": [4, 4, 1], "largest_force_eV_per_angstrom": 0.111, "relaxation_settled": true, "thickest_mixed_layer_angstrom": 0.8, "contact_atoms": 57, "contact_atoms_over_3.6_angstrom_from_the_semiconductors": 36, "structure_from_the_learned_potential": {"lattice_angstrom": [[8.351, 0.0, 0.0], [0.0, 8.351, 0.0], [-2.163, -3.35, 39.437]], "species": ["Nb", "Nb", "Nb", "Nb", "Nb", "Nb", "Nb", "Nb", "Nb", "Nb", "Nb", "Nb", "Nb", "Nb", "Nb", "Nb", "Nb", "Nb", "As", "Ga", "As", "Ga", "As", "As", "Ga", "Nb", "Nb", "Ga", "Sb", "Sb", "Sb", "Sb", "Ga", "Ga", "Ga", "Ga", "As", "As", "As", "As", "Ga", "Ga", "Ga", "Ga", "Sb", "Sb", "Sb", "Sb", "Ga", "Ga", "Ga", "Ga", "As", "As", "As", "As", "Ga", "Ga", "Ga", "Ga", "Sb", "Sb", "Sb", "Sb", "Ga", "Ga", "Ga", "Ga", "As", "As", "As", "As", "Ga", "Ga", "Ga", "Ga", "Sb", "Sb", "Sb", "Sb", "Ga", "Ga", "Ga", "Nb", "Ga", "Ga", "Ga", "As", "As", "As", "As", "Nb", "Nb", "Nb", "Nb", "Nb", "Nb", "Nb", "Nb", "Nb", "Nb", "Nb", "Nb", "Nb", "Nb", "Nb", "Nb", "Nb", "Nb", "Nb", "Nb", "Nb", "Nb", "Nb", "Nb", "Nb", "Nb", "Nb", "Nb", "Nb", "Nb", "Nb", "Nb", "Nb", "Nb", "Nb", "Nb"], "cartesian_positions_angstrom": [[6.386, 7.746, -17.536], [0.896, 5.896, -17.472], [3.587, 1.28, -17.47], [0.841, 0.372, -17.468], [6.379, 2.219, -17.458], [6.417, 4.951, -17.464], [3.622, 6.832, -17.451], [0.845, 3.148, -17.422], [3.639, 4.062, -17.408], [7.804, 6.786, -15.337], [5.015, 0.266, -15.227], [7.729, 1.261, -15.167], [5.111, 5.812, -15.051], [2.181, 2.309, -15.056], [2.196, 7.882, -15.024], [4.991, 3.04, -15.012], [2.35, 5.125, -14.997], [7.832, 4.014, -14.962], [6.519, 7.674, -13.261], [3.773, 1.259, -13.162], [0.798, 0.779, -13.048], [3.687, 6.867, -13.069], [1.224, 3.865, -13.002], [6.235, 4.458, -12.995], [0.698, 6.478, -12.957], [6.42, 1.88, -12.637], [3.79, 3.987, -12.584], [1.975, 2.197, -11.253], [4.542, 2.065, -10.358], [3.514, 6.135, -10.361], [0.618, 6.285, -10.235], [7.983, 2.118, -10.15], [4.132, 8.271, -8.746], [0.019, 4.201, -8.655], [0.03, 0.012, -8.675], [4.206, 4.129, -8.62], [6.25, 8.297, -7.358], [6.292, 4.27, -7.282], [2.097, 0.027, -7.282], [2.098, 4.137, -7.271], [6.254, 6.303, -5.878], [6.26, 2.09, -5.946], [2.094, 6.263, -5.91], [2.094, 2.082, -5.872], [8.351, 6.264, -4.326], [0.0, 2.088, -4.326], [4.176, 6.264, -4.326], [4.176, 2.088, -4.326], [0.0, 0.0, -2.748], [0.0, 4.176, -2.748], [4.176, 0.0, -2.748], [4.176, 4.176, -2.748], [6.264, 8.351, -1.374], [6.264, 4.176, -1.374], [2.088, 0.0, -1.374], [2.088, 4.176, -1.374], [6.264, 6.264, 0.0], [6.264, 2.088, 0.0], [2.088, 6.264, 0.0], [2.088, 2.088, 0.0], [8.351, 6.264, 1.579], [0.0, 2.088, 1.579], [4.176, 6.264, 1.579], [4.176, 2.088, 1.579], [0.0, 0.0, 3.158], [0.0, 4.176, 3.158], [4.176, 0.0, 3.158], [4.176, 4.176, 3.158], [6.264, 8.351, 4.531], [6.264, 4.176, 4.531], [2.088, 0.0, 4.531], [2.088, 4.176, 4.531], [6.398, 6.252, 5.917], [6.329, 2.097, 5.928], [2.023, 6.266, 5.936], [1.92, 2.083, 5.864], [4.083, 2.213, 7.227], [4.222, 6.291, 7.318], [8.35, 2.227, 7.678], [0.038, 5.897, 7.691], [4.172, 4.201, 8.904], [4.245, 0.123, 8.674], [2.615, 5.374, 10.472], [0.383, 4.002, 9.9], [5.678, 0.798, 10.496], [8.289, 6.798, 10.275], [8.309, 1.177, 10.284], [6.201, 3.762, 10.329], [2.619, -0.242, 10.598], [5.696, 6.52, 10.603], [2.68, 2.67, 10.626], [4.34, 4.438, 12.423], [7.114, 5.297, 12.464], [7.071, -0.251, 12.525], [4.218, 7.222, 12.56], [1.426, 0.758, 12.653], [1.432, 6.303, 12.604], [7.028, 2.498, 12.446], [4.163, 1.661, 12.583], [1.431, 3.561, 12.67], [5.651, 6.273, 14.871], [5.637, 3.509, 14.826], [5.638, 0.709, 14.906], [2.845, -0.206, 14.942], [8.408, 7.213, 14.934], [2.881, 5.368, 14.901], [2.87, 2.591, 14.908], [8.385, 1.655, 14.955], [8.392, 4.438, 14.941], [1.462, 3.503, 17.271], [7.012, 2.572, 17.254], [4.243, 1.646, 17.257], [1.458, 6.286, 17.279], [7.018, 5.354, 17.248], [4.246, 4.433, 17.233], [1.457, 0.718, 17.298], [7.019, -0.211, 17.272], [4.242, 7.21, 17.263], [8.414, 4.43, 19.616], [5.636, 3.489, 19.589], [2.847, 2.558, 19.611], [8.412, 7.214, 19.646], [5.636, 6.278, 19.603], [2.841, 5.346, 19.609], [8.419, 1.65, 19.645], [5.637, 0.705, 19.636], [2.848, -0.218, 19.64]]}, "structure_relaxed_in_r2scan": {"lattice_angstrom": [[8.351, 0.0, 0.0], [0.0, 8.351, 0.0], [-2.146, -3.33, 39.359]], "species": ["Nb", "Nb", "Nb", "Nb", "Nb", "Nb", "Nb", "Nb", "Nb", "Nb", "Nb", "Nb", "Nb", "Nb", "Nb", "Nb", "Nb", "Nb", "As", "Ga", "As", "Ga", "As", "As", "Ga", "Nb", "Nb", "Ga", "Sb", "Sb", "Sb", "Sb", "Ga", "Ga", "Ga", "Ga", "As", "As", "As", "As", "Ga", "Ga", "Ga", "Ga", "Sb", "Sb", "Sb", "Sb", "Ga", "Ga", "Ga", "Ga", "As", "As", "As", "As", "Ga", "Ga", "Ga", "Ga", "Sb", "Sb", "Sb", "Sb", "Ga", "Ga", "Ga", "Ga", "As", "As", "As", "As", "Ga", "Ga", "Ga", "Ga", "Sb", "Sb", "Sb", "Sb", "Ga", "Ga", "Ga", "Nb", "Ga", "Ga", "Ga", "As", "As", "As", "As", "Nb", "Nb", "Nb", "Nb", "Nb", "Nb", "Nb", "Nb", "Nb", "Nb", "Nb", "Nb", "Nb", "Nb", "Nb", "Nb", "Nb", "Nb", "Nb", "Nb", "Nb", "Nb", "Nb", "Nb", "Nb", "Nb", "Nb", "Nb", "Nb", "Nb", "Nb", "Nb", "Nb", "Nb", "Nb", "Nb"], "cartesian_positions_angstrom": [[6.383, 7.742, -17.516], [0.876, 5.898, -17.472], [3.58, 1.24, -17.467], [0.826, 0.336, -17.485], [6.368, 2.189, -17.437], [6.403, 4.941, -17.466], [3.614, 6.823, -17.465], [0.842, 3.118, -17.434], [3.625, 4.035, -17.432], [7.835, 6.736, -15.281], [5.01, 0.23, -15.215], [7.726, 1.23, -15.156], [5.107, 5.813, -15.08], [2.2, 2.283, -15.095], [2.223, 7.859, -15.042], [4.981, 3.039, -15.045], [2.353, 5.09, -15.04], [7.809, 3.952, -15.045], [6.572, 7.706, -13.242], [3.784, 1.248, -13.139], [0.875, 0.802, -13.072], [3.683, 6.81, -13.056], [1.185, 3.848, -13.072], [6.226, 4.443, -13.058], [0.88, 6.516, -12.989], [6.415, 1.877, -12.625], [3.762, 3.977, -12.644], [1.937, 2.252, -11.258], [4.519, 2.09, -10.373], [3.496, 6.156, -10.361], [0.624, 6.295, -10.275], [7.96, 2.131, -10.121], [4.118, 8.282, -8.764], [0.014, 4.223, -8.641], [0.026, 0.007, -8.666], [4.217, 4.148, -8.651], [6.238, 8.304, -7.348], [6.288, 4.283, -7.258], [2.093, 0.034, -7.276], [2.104, 4.14, -7.275], [6.251, 6.311, -5.87], [6.261, 2.092, -5.953], [2.096, 6.263, -5.918], [2.094, 2.088, -5.878], [8.351, 6.264, -4.326], [0.0, 2.088, -4.326], [4.176, 6.264, -4.326], [4.176, 2.088, -4.326], [0.0, 0.0, -2.748], [0.0, 4.176, -2.748], [4.176, 0.0, -2.748], [4.176, 4.176, -2.748], [6.264, 8.351, -1.374], [6.264, 4.176, -1.374], [2.088, 0.0, -1.374], [2.088, 4.176, -1.374], [6.264, 6.264, 0.0], [6.264, 2.088, 0.0], [2.088, 6.264, 0.0], [2.088, 2.088, 0.0], [8.351, 6.264, 1.579], [0.0, 2.088, 1.579], [4.176, 6.264, 1.579], [4.176, 2.088, 1.579], [0.0, 0.0, 3.158], [0.0, 4.176, 3.158], [4.176, 0.0, 3.158], [4.176, 4.176, 3.158], [6.264, 8.351, 4.531], [6.264, 4.176, 4.531], [2.088, 0.0, 4.531], [2.088, 4.176, 4.531], [6.442, 6.247, 5.932], [6.337, 2.091, 5.941], [2.043, 6.266, 5.954], [1.931, 2.083, 5.885], [4.098, 2.241, 7.252], [4.258, 6.315, 7.309], [8.346, 2.145, 7.695], [0.064, 5.954, 7.724], [4.191, 4.25, 8.923], [4.274, 0.133, 8.711], [2.593, 5.354, 10.507], [0.374, 3.935, 9.892], [5.67, 0.901, 10.526], [8.301, 6.794, 10.274], [8.236, 1.099, 10.254], [6.205, 3.775, 10.373], [2.636, -0.287, 10.627], [5.696, 6.584, 10.61], [2.651, 2.592, 10.68], [4.322, 4.429, 12.443], [7.102, 5.321, 12.485], [7.063, -0.246, 12.512], [4.223, 7.2, 12.584], [1.402, 0.776, 12.617], [1.411, 6.317, 12.606], [7.046, 2.512, 12.499], [4.174, 1.657, 12.619], [1.429, 3.59, 12.681], [5.641, 6.294, 14.885], [5.615, 3.517, 14.87], [5.629, 0.722, 14.915], [2.831, -0.211, 14.946], [8.406, 7.212, 14.94], [2.854, 5.362, 14.916], [2.854, 2.581, 14.915], [8.399, 1.636, 14.944], [8.375, 4.414, 14.928], [1.463, 3.5, 17.23], [7.025, 2.569, 17.224], [4.238, 1.638, 17.236], [1.455, 6.299, 17.261], [7.01, 5.357, 17.206], [4.235, 4.426, 17.217], [1.448, 0.711, 17.292], [7.007, -0.215, 17.25], [4.229, 7.212, 17.23], [8.406, 4.44, 19.535], [5.636, 3.494, 19.543], [2.851, 2.543, 19.559], [8.419, 7.207, 19.613], [5.629, 6.295, 19.548], [2.837, 5.343, 19.556], [8.414, 1.651, 19.62], [5.639, 0.707, 19.596], [2.877, -0.222, 19.62]]}}, {"contact_face": "(110)", "contact_strains_percent": [-0.0, -5.8], "area_angstrom2": 87.2, "formula": "As23Ga40Nb66Sb20", "electron_barrier_eV": -0.01, "hole_barrier_eV": 0.42, "interface_energy_J_per_m2": 0.38, "rough_electron_barriers_at_the_semiconductors_upper_and_lower_faces_from_the_field_in_its_middle_eV": [-0.09, 0.07], "depth_of_the_deepest_atom_whose_bonding_differs_from_the_bulks_angstrom": 6.1, "k_mesh": [4, 4, 1], "largest_force_eV_per_angstrom": 0.07, "relaxation_settled": true, "thickest_mixed_layer_angstrom": 2.4, "contact_atoms": 66, "contact_atoms_over_3.6_angstrom_from_the_semiconductors": 27, "structure_from_the_learned_potential": {"lattice_angstrom": [[4.176, 8.351, 0.0], [-8.351, 4.176, 0.0], [-0.885, -2.231, 37.073]], "species": ["Nb", "Nb", "Nb", "Nb", "Nb", "Nb", "Nb", "Nb", "Nb", "Nb", "Nb", "Nb", "As", "As", "As", "Ga", "Nb", "Nb", "Nb", "Nb", "Nb", "Nb", "Nb", "Nb", "Ga", "Ga", "Ga", "Sb", "Ga", "Sb", "Sb", "Sb", "Sb", "Ga", "Ga", "Ga", "Ga", "Ga", "As", "As", "As", "As", "As", "Ga", "Ga", "Ga", "Ga", "Ga", "Sb", "Sb", "Sb", "Sb", "Sb", "Ga", "Ga", "Ga", "Ga", "Ga", "As", "As", "As", "As", "As", "Ga", "Ga", "Ga", "Ga", "Ga", "Sb", "Sb", "Sb", "Sb", "Sb", "Ga", "Ga", "Ga", "Ga", "Ga", "As", "As", "As", "As", "As", "Ga", "Ga", "Ga", "Ga", "Ga", "Sb", "Sb", "Sb", "Sb", "Sb", "Ga", "Ga", "Ga", "Ga", "Ga", "As", "Nb", "As", "Nb", "Nb", "Nb", "Nb", "Nb", "Nb", "Nb", "Nb", "Nb", "As", "As", "As", "Nb", "Nb", "Nb", "Nb", "Nb", "Nb", "Nb", "Nb", "Nb", "Nb", "Nb", "Nb", "Nb", "Nb", "Nb", "Nb", "Nb", "Nb", "Nb", "Nb", "Nb", "Nb", "Nb", "Nb", "Nb", "Nb", "Nb", "Nb", "Nb", "Nb", "Nb", "Nb", "Nb", "Nb", "Nb", "Nb"], "cartesian_positions_angstrom": [[-4.173, 10.214, -15.794], [1.512, 7.438, -15.759], [-0.347, 0.569, -15.667], [-1.007, 6.084, -15.634], [-1.307, 8.844, -15.636], [1.779, 4.672, -15.636], [-3.506, 4.646, -15.557], [-0.668, 3.33, -15.58], [-3.757, 7.423, -15.567], [-3.092, 1.879, -15.563], [-5.925, 3.282, -15.54], [-6.244, 6.095, -15.538], [-2.829, 9.604, -13.608], [0.363, 8.149, -13.522], [-7.374, 4.481, -13.45], [-2.086, 4.063, -13.231], [0.329, 5.553, -13.281], [-5.113, 8.146, -13.28], [3.042, 6.812, -13.275], [-4.453, 2.379, -13.191], [-4.781, 5.297, -13.075], [0.633, 2.833, -13.064], [-1.646, 1.278, -12.976], [-2.214, 6.925, -12.923], [1.95, 5.177, -11.276], [-5.865, 3.528, -11.194], [-3.246, 8.379, -10.984], [-5.959, 6.625, -10.751], [-3.318, 5.617, -10.664], [-4.18, 10.898, -10.483], [-3.609, 1.938, -10.415], [-0.454, 6.206, -10.428], [-0.524, 2.112, -10.336], [-3.968, 4.156, -8.761], [-0.006, 8.286, -8.768], [-0.209, 4.196, -8.672], [-4.199, 8.275, -8.698], [-0.054, 0.13, -8.541], [-6.187, 4.214, -7.386], [2.014, 4.191, -7.372], [2.026, 8.309, -7.259], [-2.123, 4.155, -7.143], [-2.073, 8.385, -7.314], [-2.077, 10.486, -5.936], [-6.257, 6.277, -5.943], [2.082, 6.227, -5.905], [-2.098, 2.039, -5.867], [-2.086, 6.314, -5.888], [-4.176, 2.088, -4.326], [-4.176, 6.264, -4.326], [-4.176, 10.439, -4.326], [0.0, 2.088, -4.326], [0.0, 6.264, -4.326], [-4.176, 4.176, -2.748], [-4.176, 8.351, -2.748], [0.0, 0.0, -2.748], [0.0, 4.176, -2.748], [0.0, 8.351, -2.748], [-6.264, 4.176, -1.374], [2.088, 4.176, -1.374], [2.088, 8.351, -1.374], [-2.088, 4.176, -1.374], [-2.088, 8.351, -1.374], [-2.088, 10.439, 0.0], [-6.264, 6.264, 0.0], [2.088, 6.264, 0.0], [-2.088, 2.088, 0.0], [-2.088, 6.264, 0.0], [-4.176, 2.088, 1.579], [-4.176, 6.264, 1.579], [-4.176, 10.439, 1.579], [0.0, 2.088, 1.579], [0.0, 6.264, 1.579], [-4.176, 4.176, 3.158], [-4.176, 8.351, 3.158], [0.0, 0.0, 3.158], [0.0, 4.176, 3.158], [0.0, 8.351, 3.158], [-6.264, 4.176, 4.531], [2.088, 4.176, 4.531], [2.088, 8.351, 4.531], [-2.088, 4.176, 4.531], [-2.088, 8.351, 4.531], [-2.091, 10.481, 5.904], [-6.316, 6.269, 5.915], [1.994, 6.273, 6.015], [-2.058, 2.044, 5.829], [-2.309, 6.26, 5.8], [-4.112, 2.094, 7.398], [-4.195, 10.519, 7.46], [-0.087, 2.098, 7.505], [-4.149, 6.177, 7.62], [0.574, 6.608, 8.737], [-3.832, 8.531, 9.124], [-0.042, 0.03, 9.235], [-0.693, 4.042, 9.205], [-3.458, 3.922, 9.249], [-0.922, 8.921, 9.36], [-6.355, 7.857, 9.592], [-2.1, 6.406, 9.579], [-6.049, 3.28, 9.861], [0.717, 2.478, 11.555], [0.555, 5.201, 11.458], [-2.594, 9.372, 11.538], [-4.77, 5.083, 11.577], [0.324, 7.936, 11.558], [-1.979, 3.916, 11.589], [-4.322, 2.358, 11.647], [-4.877, 7.815, 11.665], [-7.572, 3.878, 11.787], [-1.674, 1.256, 11.911], [2.98, 6.199, 11.884], [-2.268, 6.639, 12.081], [-1.191, 8.683, 14.003], [-6.125, 5.906, 14.024], [-5.784, 3.13, 14.037], [1.934, 4.488, 14.016], [-0.53, 3.198, 14.051], [1.623, 7.3, 14.006], [-3.342, 4.53, 14.066], [-0.774, 5.904, 14.092], [-3.965, 10.071, 14.12], [-3.017, 1.779, 14.147], [-3.67, 7.298, 14.185], [-0.203, 0.456, 14.203], [0.179, 8.02, 16.51], [-1.913, 3.842, 16.525], [-4.364, 2.449, 16.566], [-2.583, 9.383, 16.561], [-2.242, 6.607, 16.547], [-4.69, 5.214, 16.548], [-7.105, 3.817, 16.573], [2.976, 6.642, 16.491], [-5.042, 8.015, 16.546], [0.879, 2.436, 16.5], [-1.57, 1.072, 16.535], [0.559, 5.229, 16.504], [-1.204, 8.706, 19.046], [-3.292, 4.515, 19.066], [-5.742, 3.129, 19.05], [-3.973, 10.109, 19.022], [-3.629, 7.304, 19.001], [-6.076, 5.899, 19.0], [-0.156, 0.355, 19.006], [1.572, 7.352, 18.972], [1.934, 4.542, 18.88], [-0.503, 3.124, 18.978], [-2.952, 1.752, 19.046], [-0.843, 5.919, 18.972]]}, "structure_relaxed_in_r2scan": {"lattice_angstrom": [[4.176, 8.351, 0.0], [-8.351, 4.176, 0.0], [-0.847, -2.278, 36.993]], "species": ["Nb", "Nb", "Nb", "Nb", "Nb", "Nb", "Nb", "Nb", "Nb", "Nb", "Nb", "Nb", "As", "As", "As", "Ga", "Nb", "Nb", "Nb", "Nb", "Nb", "Nb", "Nb", "Nb", "Ga", "Ga", "Ga", "Sb", "Ga", "Sb", "Sb", "Sb", "Sb", "Ga", "Ga", "Ga", "Ga", "Ga", "As", "As", "As", "As", "As", "Ga", "Ga", "Ga", "Ga", "Ga", "Sb", "Sb", "Sb", "Sb", "Sb", "Ga", "Ga", "Ga", "Ga", "Ga", "As", "As", "As", "As", "As", "Ga", "Ga", "Ga", "Ga", "Ga", "Sb", "Sb", "Sb", "Sb", "Sb", "Ga", "Ga", "Ga", "Ga", "Ga", "As", "As", "As", "As", "As", "Ga", "Ga", "Ga", "Ga", "Ga", "Sb", "Sb", "Sb", "Sb", "Sb", "Ga", "Ga", "Ga", "Ga", "Ga", "As", "Nb", "As", "Nb", "Nb", "Nb", "Nb", "Nb", "Nb", "Nb", "Nb", "Nb", "As", "As", "As", "Nb", "Nb", "Nb", "Nb", "Nb", "Nb", "Nb", "Nb", "Nb", "Nb", "Nb", "Nb", "Nb", "Nb", "Nb", "Nb", "Nb", "Nb", "Nb", "Nb", "Nb", "Nb", "Nb", "Nb", "Nb", "Nb", "Nb", "Nb", "Nb", "Nb", "Nb", "Nb", "Nb", "Nb", "Nb", "Nb"], "cartesian_positions_angstrom": [[-4.175, 10.244, -15.758], [1.496, 7.45, -15.731], [-0.417, 0.61, -15.707], [-1.042, 6.134, -15.592], [-1.309, 8.892, -15.597], [1.784, 4.716, -15.652], [-3.55, 4.674, -15.546], [-0.694, 3.411, -15.605], [-3.772, 7.444, -15.546], [-3.105, 1.927, -15.572], [-5.938, 3.322, -15.551], [-6.273, 6.132, -15.556], [-2.842, 9.633, -13.547], [0.346, 8.138, -13.468], [-7.437, 4.536, -13.516], [-2.128, 4.079, -13.252], [0.275, 5.543, -13.318], [-5.101, 8.115, -13.268], [3.014, 6.865, -13.27], [-4.44, 2.364, -13.182], [-4.827, 5.286, -13.07], [0.591, 2.865, -13.08], [-1.698, 1.31, -12.937], [-2.246, 6.97, -12.885], [1.867, 5.13, -11.322], [-6.133, 3.306, -11.431], [-3.422, 8.266, -10.888], [-5.992, 6.62, -10.796], [-3.292, 5.519, -10.74], [-4.31, 10.859, -10.479], [-3.631, 1.969, -10.404], [-0.5, 6.2, -10.437], [-0.589, 2.093, -10.331], [-3.928, 4.18, -8.772], [0.02, 8.283, -8.792], [-0.2, 4.18, -8.68], [-4.156, 8.19, -8.578], [-0.035, 0.127, -8.568], [-6.163, 4.211, -7.414], [2.01, 4.174, -7.35], [2.046, 8.302, -7.262], [-2.101, 4.156, -7.126], [-2.02, 8.39, -7.276], [-2.07, 10.503, -5.935], [-6.257, 6.258, -5.946], [2.084, 6.221, -5.906], [-2.099, 2.024, -5.871], [-2.078, 6.311, -5.88], [-4.176, 2.088, -4.326], [-4.176, 6.264, -4.326], [-4.176, 10.439, -4.326], [0.0, 2.088, -4.326], [0.0, 6.264, -4.326], [-4.176, 4.176, -2.748], [-4.176, 8.351, -2.748], [0.0, 0.0, -2.748], [0.0, 4.176, -2.748], [0.0, 8.351, -2.748], [-6.264, 4.176, -1.374], [2.088, 4.176, -1.374], [2.088, 8.351, -1.374], [-2.088, 4.176, -1.374], [-2.088, 8.351, -1.374], [-2.088, 10.439, 0.0], [-6.264, 6.264, 0.0], [2.088, 6.264, 0.0], [-2.088, 2.088, 0.0], [-2.088, 6.264, 0.0], [-4.176, 2.088, 1.579], [-4.176, 6.264, 1.579], [-4.176, 10.439, 1.579], [0.0, 2.088, 1.579], [0.0, 6.264, 1.579], [-4.176, 4.176, 3.158], [-4.176, 8.351, 3.158], [0.0, 0.0, 3.158], [0.0, 4.176, 3.158], [0.0, 8.351, 3.158], [-6.264, 4.176, 4.531], [2.088, 4.176, 4.531], [2.088, 8.351, 4.531], [-2.088, 4.176, 4.531], [-2.088, 8.351, 4.531], [-2.115, 10.492, 5.93], [-6.314, 6.273, 5.917], [1.918, 6.269, 6.049], [-2.078, 2.033, 5.847], [-2.357, 6.263, 5.747], [-4.138, 2.114, 7.437], [-4.232, 10.504, 7.465], [-0.081, 2.116, 7.498], [-4.12, 6.229, 7.608], [0.481, 6.566, 8.694], [-3.816, 8.559, 9.161], [-0.081, 0.032, 9.214], [-0.734, 4.014, 9.212], [-3.476, 3.971, 9.249], [-0.916, 8.913, 9.366], [-6.332, 7.711, 9.631], [-2.153, 6.394, 9.693], [-6.064, 3.305, 9.87], [0.683, 2.473, 11.585], [0.532, 5.184, 11.463], [-2.55, 9.407, 11.543], [-4.759, 5.113, 11.577], [0.32, 7.943, 11.599], [-2.007, 3.96, 11.637], [-4.327, 2.388, 11.666], [-4.839, 7.845, 11.693], [-7.581, 3.892, 11.784], [-1.7, 1.272, 11.958], [2.93, 6.224, 11.92], [-2.245, 6.679, 12.138], [-1.194, 8.698, 14.023], [-6.129, 5.908, 14.046], [-5.794, 3.159, 14.068], [1.934, 4.485, 14.02], [-0.55, 3.188, 14.074], [1.589, 7.317, 14.045], [-3.341, 4.534, 14.109], [-0.756, 5.89, 14.11], [-3.964, 10.096, 14.128], [-3.048, 1.794, 14.182], [-3.68, 7.318, 14.185], [-0.209, 0.468, 14.218], [0.168, 8.026, 16.508], [-1.923, 3.857, 16.523], [-4.38, 2.47, 16.576], [-2.586, 9.395, 16.568], [-2.235, 6.608, 16.557], [-4.686, 5.22, 16.55], [-7.13, 3.839, 16.557], [2.967, 6.643, 16.49], [-5.027, 8.025, 16.53], [0.891, 2.444, 16.499], [-1.578, 1.089, 16.538], [0.579, 5.218, 16.503], [-1.206, 8.693, 18.991], [-3.279, 4.524, 19.027], [-5.748, 3.142, 18.974], [-3.971, 10.116, 18.951], [-3.618, 7.298, 18.951], [-6.058, 5.904, 18.934], [-0.166, 0.389, 18.923], [1.576, 7.348, 18.895], [1.966, 4.525, 18.837], [-0.496, 3.14, 18.929], [-2.968, 1.77, 18.987], [-0.817, 5.912, 18.934]]}}], "notes_on_the_results": {"notes": ["in cell 1 the two interfaces together are rich in the semiconductor's anions, as the search could choose among a face's endings and add atoms; a real contact with fewer to draw on could have another barrier", "the relaxation of cell 1 stopped before it had settled, so those values aren't a fully relaxed interface's", "at electron barriers under 0.19 eV the Fermi level is inside r²SCAN's own conduction band, whose electrons may hold the barrier up", "in 3 of its 4 cells the two crystals have mixed, so the interface isn't abrupt: the barrier there is that of the mixed layer found, and not of the contact's own crystal and face, and the interface energy includes the heat of that reaction, as far as this thin cell and short search let it go", "the search could add or remove atoms at the chemical potentials given, as if from a reservoir, and the interface energy includes what that gained; had the two crystals been their only source, with pure elements left over or the alloy's proportions shifted, the same cells would give 0.37 J/m², or less if those elements reacted in turn", "along (001) this ordered alloy is a stack of pure planes, and the search tried only three of each face's four endings, so which parent compound's layer meets the contact, and a surplus of up to a plane, may come from that limit or from only a slight preference"]}, "run_times": ["structure search with the learned potential PET-MAD, 5 runs (86 to 151 atoms): 381 to 770 s each on 16 vCPUs (AMD EPYC, Intel Xeon).", "r²SCAN relaxation in our DFT code, 4 runs (86 to 151 atoms): 89 to 1,130 s each on 16 vCPUs (AMD EPYC, Intel Xeon).", "r²SCAN single point in our DFT code (151 atoms): 894 s on 60 vCPUs (Intel Xeon).", "r²SCAN single point in our DFT code, 2 runs (86 to 127 atoms): 132 to 291 s each on 16 vCPUs (AMD EPYC).", "r²SCAN single point in our DFT code (149 atoms): 152 s on 60 vCPUs (AMD EPYC)."]}